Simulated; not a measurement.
{"formula": "ZnNiGeO4", "space_group": "P4_122", "property": "band gap", "method": {"name": "HSE06, without phonons or spin–orbit coupling", "program": "dft", "known_error": "In our tests on 44 magnetic insulators of 3d metals, HSE06 missed the measured gap, mostly an edge of absorption, by 0.7 eV on average, and was usually too wide."}, "notes": ["Whether the gap is direct is judged in the zone of the magnetic cell, which is twice as large as the crystal's primitive cell and folds its bands.", "Excitations within a partly filled d shell can absorb light far below this gap.", "The remaining notes are on the crystal's structure and ground state.", "r²SCAN+U can choose the wrong magnetic order, or give one to a crystal that really has none."], "caution": "The crystal's structure or ground state is in some doubt; see the notes after the results.", "structure": {"cell": {"a": 5.858, "c": 8.282}, "sites": [["Zn", "4a", 0, 0.2508, 0], ["Ni", "4b", 0.5, 0.2507, 0], ["Ge", "4c", 0.2515, 0.2515, 0.375], ["O", "8d", -0.0016, 0.2524, 0.7474], ["O", "8d", 0.2526, 0.4983, 0.5007]], "relaxed_in": "r²SCAN+U (U = 2.4 eV on Ni)", "starting_structure": "a calculated one from the Open Quantum Materials Database"}, "values": {"band_gap_eV": 3.65, "gap_type": "direct", "least_direct_gap_eV": 3.65, "sizes_of_the_largest_moments_within_atomic_spheres_μB": {"Ni": 1.71}}, "ground_state": {"method": "r²SCAN+U", "program": "dft", "energy_above_hull_meV_per_atom": 48, "band_gap_eV": 2.51, "magnetic_order": "antiferromagnetic"}, "notes_on_the_results": {"notes": ["The remaining notes are on the crystal's structure and ground state.", "The crystal lies 48 meV per atom above another structure of this formula, one from OQMD in space group P4_122 too but with its atoms arranged differently."]}, "run_times": {"this_property": ["HSE06 single point with band energies (56 atoms, 8 k-points, bands at 2 k-points, spin-polarised): 85 s on 32 vCPUs (AMD EPYC)."]}}